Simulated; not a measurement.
{"formula": "AgCd2AlSe4", "space_group": "I-42m", "property": "spin–orbit splittings at the band edges", "method": {"name": "r²SCAN with spin–orbit coupling", "program": "dft", "known_error": "In our tests on 11 semiconductors with no atom heavier than tellurium, r²SCAN's split-off energies were typically 5% under the measured ones (in Carrier and Wei, arXiv:cond-mat/0403409), while its gaps are usually too narrow, and its spin splittings have had only one test against measurement (Sakano et al., arXiv:1205.3005)."}, "notes": ["The bands, and so the gap, were made self-consistent with spin–orbit coupling, with no atom moved.", "Coordinates of k are in the reciprocal axes of the conventional cell.", "The remaining notes are on the crystal's structure and ground state.", "r²SCAN+rVV10 puts Cu's and Ag's filled d levels too high, so such a compound's gap is typically 0.6 to 1.1 eV too narrow, and can close."], "values": {"r²SCAN_gap_without_the_coupling_eV": 1.34, "r²SCAN_gap_with_the_coupling_eV": 1.28, "valence_top_at": "near k = (0.05, 0, 0)", "conduction_bottom_at": "Γ", "valence_split_off_energy_eV": 0.25, "valence_spin_splitting_meV": 37, "valence_spin_splitting_coefficient_α_eV_Å": 0.32, "conduction_spin_splitting_meV": 0, "conduction_spin_splitting_coefficient_α_eV_Å": "under 0.05"}, "structure": {"cell": {"a": 6.05, "c": 11.49}, "sites": [["Ag", "2a", 0, 0, 0], ["Cd", "4d", 0, 0.5, 0.25], ["Al", "2b", 0, 0, 0.5], ["Se", "8i", 0.2317, 0.2317, 0.3837]], "relaxed_in": "r²SCAN+rVV10", "starting_structure": "a calculated one, made by putting other elements into a structure from the Materials Project or the Crystallography Open Database and relaxing it with the learned potential PET-OMat"}, "ground_state": {"method": "r²SCAN+rVV10", "program": "dft", "energy_above_hull_meV_per_atom": 0, "magnetic_order": "none"}, "notes_on_the_results": {"notes": ["Without the coupling, the valence edge at Γ has three levels within 183 meV. With it, the second pair of levels there lies 138 meV lower than the first, and the third 352 meV lower. That fits one threefold level which the crystal field has split, with a split-off energy of 250 meV, though the levels' orbitals weren't examined.", "Without the coupling, the conduction edge isn't a threefold level that lies clear of the other bands, so it gets no split-off energy.", "Spins at the valence edge: the band's two branches lie 37 meV apart. The edge lies 0.054 Å⁻¹ from Γ, where time reversal makes them meet, and 8.2 meV higher than the band there. Near Γ they part by 2αk, with a linear coefficient α of 0.32 eV Å across [0 0 1] and next to nothing along it. The spins turn the opposite way to k as k goes round the point, in Dresselhaus's pattern. Their component along any one axis makes up at most 50% of their squared length, with each direction of k weighted by its splitting squared.", "Spins at the conduction edge: the band's two branches lie within 1 meV of each other. Near Γ they have no splitting that is linear in k, or one with a coefficient under 0.05 eV Å."]}, "run_times": {"this_property": ["r²SCAN single point, 2 runs (8 atoms): 5 s (75 k-points) and 8 s (200 k-points) on 4 vCPUs (AMD EPYC).", "r²SCAN single point with band energies, 2 runs (8 atoms, 75 k-points): 9 s (bands at 3 k-points) and 13 s (bands at 49 k-points) on 4 vCPUs (AMD EPYC).", "r²SCAN+SOC single point with band energies (8 atoms, 75 k-points, with a search for the band edges): 1.9 min on 16 vCPUs (Intel Xeon).", "Together these used 33 vCPU-minutes."]}}